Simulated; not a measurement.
{"formula": "RbKCl2", "space_group": "R-3m", "property": "refractive index and optical absorption", "method": {"name": "r²SCAN+rVV10 by independent particles, moved to HSE06's gap, without excitons, local fields, phonons or spin–orbit coupling", "program": "dft", "known_error": "In our tests on 54 crystals with direct gaps over 1.2 eV, it missed the refractive index measured below the gap by 3% on average, while Abbe numbers were about a quarter too high, and absorption near the edge was often only half the measured."}, "notes": ["The onsets rest on HSE06's gap, which is too narrow in such halides, and leave out excitons, which lower a real edge and so take back part of that error. In our tests on five, that gap lay from 1.5 eV under the measured edge of absorption to 0.3 above it.", "The remaining notes are on the crystal's structure and ground state.", "The gap of a halide in r²SCAN+rVV10 is typically 25 to 35% too narrow, by our tests."], "caution": "The crystal's structure or ground state is in some doubt; see the notes after the results.", "structure": {"cell": {"a": 4.511, "c": 22.194}, "sites": [["Rb", "3a", 0, 0, 0], ["K", "3b", 0, 0, 0.5], ["Cl", "6c", 0, 0, 0.2454]], "relaxed_in": "r²SCAN+rVV10", "starting_structure": "a calculated one from the Materials Project"}, "values": {"refractive_index_at_long_wavelengths": 1.55, "electronic_permittivity": 2.39, "refractive_index_at_589_nm": 1.56, "birefringence_at_long_wavelengths": 0.001, "birefringence_at_589_nm": 0.001, "abbe_number": 51, "onset_of_direct_absorption_at_1_per_μm_eV": 6.46, "onset_above_band_gap_eV": 0.01, "onset_of_direct_absorption_at_10_per_μm_eV": 7.22, "direct_absorption_at_589_nm_per_μm": 0, "efficiency_of_an_ideal_solar_cell_0.5_μm_thick_by_direct_absorption_percent": 0.0}, "ground_state": {"method": "r²SCAN+rVV10", "program": "dft", "energy_above_hull_meV_per_atom": 5, "magnetic_order": "none"}, "notes_on_the_results": {"notes": ["Every transition is moved up by 0.81 eV, which makes the least direct gap 6.45 eV, as in HSE06. That is also its band gap.", "The transition across r²SCAN+rVV10's least direct gap, at Γ, is allowed: its Kane energy 2|p|²/m is 6.54 eV, as a mean over polarisations (6.5 across c and 6.7 along c). That is summed over the 3 transitions within about 0.03 eV of the lowest.", "The polarisations' onsets lie close together: their spread, from where one reaches 1 per μm to where all do, is 0.01 eV.", "Up to 13 eV, the mean ε₂, smoothed by 0.1 eV, has peaks of 3.8 at 9.3 eV and 4.3 at 11.7 eV.", "The remaining notes are on the crystal's structure and ground state.", "Learned potentials relaxed some other structures of this formula and put them higher, and DFT didn't calculate them, so one may still be lower."]}, "run_times": {"this_property": ["HSE06 single point (4 atoms, 32 k-points): 6 s on 16 vCPUs (AMD EPYC).", "r²SCAN+rVV10 single point with independent-particle optics (4 atoms, 108 k-points, 42 bands, k·p interpolation between the k-points): 16 s on 4 vCPUs (AMD EPYC).", "r²SCAN+rVV10 single point with independent-particle optics (4 atoms, 108 k-points, 1 k-point for the optics, 15 empty bands): 9 s on 4 vCPUs (AMD EPYC).", "Together these used 3.3 vCPU-minutes."]}}